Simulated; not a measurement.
{"material": "amorphous SiO₂/largely crystalline HfO₂ with an oxide layer of 75% Yb and 25% Ta", "family": "dipole layers between amorphous silica and largely crystalline hafnia", "design": {"dopant": "Yb", "codopant": "Ta", "share": 25}, "added_cations_1e14_per_cm2": {"Ta": 1.81, "Yb": 5.44}, "method": "Learned potentials made this structure. NEP89 quenched the two films, and PET-MAD relaxed them, and then, with every mass set to 25 u, melted the middle of the stack at 5000 K, held it at 3200 K for 4.5 ps, cooled it to 1400 K in 9 ps and then to 100 K, and relaxed it. r²SCAN in VASP at 420 eV (PAW, Γ point, dipole correction) then relaxed it for up to 12 steps, towards 0.12 eV/Å. Atoms tagged 0 stayed where the potentials put them, and those tagged 2 moved as one body. A threshold shift is the vacuum step of a blank, which is the same stack with a layer of HfO₂, less this stack's. The learned potential is poor for open 4f shells, so it melted Lu in place of Yb, and only the DFT relaxation tells the two apart. There Yb is trivalent, with its 4f electrons held in the core, so their levels are left out of the gap. Our DFT code has no PAW file of Eu, Gd or Yb with 4f in the core, so VASP calculated these cells. The undoped ones are our DFT code's.", "check_against_measurements": "This method missed its check: for six elements, differences between mean shifts were 0.32 V off, where 0.25 was allowed and predicting no change gives 0.44. That supports a large change's direction, and not its size. The other quantities are unchecked. No measured shift was compared for Yb.", "limits": "There is no silicon channel, gate metal or fixed charge, and the layer was put at the interface by hand. The potentials have no explicit long-range electrostatics. PET-MAD's energies favour large dipoles more than r²SCAN's do, so it probably exaggerates differences between layers. The slab's free faces can set its gap. The melt's height is fixed by an assumed volume for each oxide, which the added thickness mostly repeats.", "note": "This is one small glass. Its step scatters from glass to glass by 0.6 to 1.2 V, depending on the layer, so only the mean of many is a prediction. A state's shares are of its weight inside VASP's PAW spheres, and another division would give other shares.", "zero_of_the_shifts": "The blank only adds HfO₂ to HfO₂, which should shift nothing, yet its vacuum step lies 0.26 ± 0.05 V from that of the stack with no layer, for an unknown cause. So the zero of these shifts is unsure by about that much, and those from the blank were mostly more negative than the measured ones.", "threshold_shift_of_all_cells_V": {"mean": 0.003, "standard_error": 0.075, "cells": 128, "mean_from_the_stack_with_no_layer": 0.268}, "r2SCAN": {"vacuum_step_hafnia_less_silica_eV": -1.449, "slab_gap_eV": 3.811, "highest_filled_state_shares": {"O": 0.91, "Si": 0.0, "Hf": 0.03, "Yb": 0.05, "Ta": 0.0}, "lowest_empty_state_shares": {"O": 0.15, "Si": 0.0, "Hf": 0.17, "Yb": 0.02, "Ta": 0.67}, "threshold_shift_V": -0.55, "largest_force_left_eV_per_angstrom": 0.331, "dopants": {"Ta": {"effective_coordination_number": 5.17, "oxygen_bond_angstrom": 1.974, "share_of_its_oxygens_on_Si": 0.0, "share_of_its_oxygens_on_Hf": 0.92}, "Yb": {"effective_coordination_number": 5.19, "oxygen_bond_angstrom": 2.209, "share_of_its_oxygens_on_Si": 0.38, "share_of_its_oxygens_on_Hf": 0.67}}, "Si_O_Si_bridges": 44, "oxygens_on_one_Si": 8, "O_O_bonds": 0}, "HSE06_on_that_structure": {"slab_gap_eV": 4.936}, "structure_from_the_learned_potentials": {"cell_angstrom": [10.5, 10.5, 29.0], "elements": "O O O O Si O O Si O O O Si O O Si O O Si O O O O O O O O O O Si O Si O Si O O Si O Si O O O O Si O Si O O Si O O Si Si Si O O Si O O O O O Si Si O Si Si O Si Si Si O O O O O O O O O O O Hf Hf O Hf Hf O O O O O O O O O O O O O Hf O Hf O Hf O O O Hf O O O O Hf O O O O O Hf O Hf O Hf Hf Hf Hf Hf Hf Hf Hf O O O Hf Hf O O Hf O O O Hf O Hf O O O O Yb O O Yb O O O O O O Ta Yb Yb Ta O Yb O Yb", "tags": "1011110101001111001100110100100110001000100101010101011100000001010010011121111122212121112221212222221212111222111122121121111121221222222211121111111111111111111111", "positions_angstrom": [[1.364, 2.114, 9.564], [8.316, 8.392, 5.297], [5.088, 3.413, 11.559], [9.05, 10.233, 11.613], [1.28, 2.981, 10.958], [8.559, 4.385, 12.047], [6.318, 6.711, 5.118], [4.133, 2.13, 11.549], [1.421, 1.264, 5.372], [6.51, 10.482, 10.212], [6.534, 1.057, 5.797], [5.37, 5.598, 5.81], [3.902, 9.674, 9.944], [4.348, 4.982, 9.358], [7.537, 0.442, 11.399], [2.583, 2.466, 11.817], [9.181, 1.003, 5.438], [1.27, 0.757, 8.669], [6.868, 0.102, 12.837], [5.368, 0.473, 15.181], [0.269, 9.429, 5.573], [5.67, 9.144, 5.605], [7.96, 6.882, 12.467], [3.316, 7.366, 9.087], [2.613, 5.385, 7.413], [6.46, 5.416, 10.839], [7.86, 4.992, 7.974], [8.038, 2.604, 7.155], [4.924, 4.892, 10.879], [3.978, 0.631, 5.573], [2.709, 4.539, 6.029], [8.963, 6.047, 10.048], [3.794, 8.156, 10.447], [3.137, 3.019, 6.326], [5.168, 0.045, 7.87], [8.206, 8.943, 8.197], [0.684, 10.074, 9.676], [0.126, 0.5, 5.956], [1.202, 4.577, 5.437], [2.591, 0.856, 7.742], [1.223, 4.583, 10.947], [9.595, 8.329, 7.618], [6.825, 8.054, 5.88], [5.161, 7.743, 11.178], [2.78, 1.459, 6.241], [4.442, 1.558, 10.066], [8.992, 4.563, 5.635], [7.953, 5.751, 11.327], [10.44, 6.802, 5.644], [4.463, 1.174, 12.875], [10.389, 5.257, 6.117], [9.977, 9.331, 10.481], [3.793, 6.082, 8.254], [10.497, 8.15, 11.399], [9.297, 3.541, 9.628], [5.438, 0.033, 13.624], [3.939, 5.173, 5.141], [8.042, 10.459, 7.632], [7.034, 8.044, 7.508], [0.086, 0.824, 7.568], [4.993, 6.322, 7.21], [9.786, 8.22, 6.003], [7.77, 4.099, 6.625], [8.583, 8.896, 9.733], [9.235, 4.966, 8.844], [5.049, 0.186, 9.475], [6.305, 4.276, 5.966], [5.329, 0.082, 6.247], [9.033, 3.09, 11.169], [7.97, 1.132, 6.52], [10.423, 5.112, 7.752], [2.724, 7.985, 11.658], [0.001, 6.878, 13.649], [9.936, 3.512, 20.292], [5.776, 7.1, 23.828], [9.538, 6.818, 16.055], [2.354, 9.149, 18.824], [4.957, 9.078, 18.247], [2.634, 6.529, 14.127], [2.089, 6.334, 16.886], [8.538, 1.848, 22.065], [1.818, 8.845, 23.454], [4.404, 0.097, 22.355], [4.497, 3.734, 20.226], [9.652, 3.598, 22.354], [5.833, 5.412, 19.774], [5.816, 5.343, 21.872], [7.015, 3.888, 19.674], [1.588, 3.877, 18.918], [7.882, 1.732, 18.374], [8.217, 7.094, 23.88], [2.966, 0.096, 23.878], [3.289, 5.347, 22.066], [7.412, 9.109, 17.879], [0.525, 7.098, 23.826], [2.583, 1.657, 19.456], [5.776, 3.596, 23.829], [0.568, 8.844, 21.869], [2.966, 3.596, 23.882], [1.817, 5.346, 23.454], [8.217, 0.096, 23.878], [7.07, 8.845, 23.455], [1.727, 6.808, 19.507], [1.818, 1.844, 23.454], [7.049, 7.151, 19.561], [0.566, 5.347, 21.868], [4.748, 10.438, 20.294], [3.377, 7.344, 18.345], [4.572, 7.25, 20.151], [3.289, 1.848, 22.065], [8.54, 8.846, 22.065], [8.537, 5.347, 22.064], [8.859, 0.072, 18.201], [1.07, 9.086, 15.434], [9.408, 5.442, 18.326], [9.811, 7.12, 20.292], [8.217, 3.598, 23.882], [5.816, 1.838, 21.872], [4.371, 7.19, 13.012], [0.566, 1.837, 21.87], [3.498, 3.45, 18.464], [4.941, 1.859, 18.298], [7.069, 1.844, 23.456], [8.567, 7.138, 17.852], [0.942, 7.138, 15.442], [0.281, 5.303, 19.666], [0.629, 2.0, 19.711], [6.447, 1.988, 19.682], [4.403, 3.597, 22.358], [0.63, 8.587, 19.778], [2.966, 7.096, 23.879], [5.817, 8.844, 21.872], [10.125, 0.104, 20.108], [9.654, 0.097, 22.353], [7.069, 5.346, 23.456], [3.289, 8.846, 22.065], [0.526, 3.598, 23.824], [4.404, 7.098, 22.355], [5.776, 0.097, 23.828], [0.525, 0.096, 23.826], [0.316, 1.159, 17.905], [3.644, 0.214, 18.593], [1.333, 1.474, 14.852], [9.654, 7.097, 22.353], [6.94, 6.694, 16.726], [3.589, 3.483, 16.352], [4.222, 7.602, 16.486], [3.853, 5.566, 11.878], [6.008, 8.736, 16.175], [7.841, 1.998, 11.2], [7.592, 8.386, 14.668], [3.918, 5.638, 15.789], [9.995, 8.684, 18.157], [5.501, 6.117, 14.306], [7.289, 10.41, 20.034], [9.37, 0.121, 16.183], [2.769, 0.483, 16.762], [4.389, 5.374, 18.211], [6.175, 8.926, 19.752], [1.364, 6.409, 12.046], [3.477, 1.707, 15.233], [0.75, 0.329, 16.144], [4.848, 9.043, 13.677], [7.663, 6.356, 14.786], [10.411, 2.448, 11.711], [9.128, 8.487, 13.181]]}, "structure_after_r2SCAN": {"cell_angstrom": [10.5, 10.5, 29.0], "elements": "O O O O Si O O Si O O O Si O O Si O O Si O O O O O O O O O O Si O Si O Si O O Si O Si O O O O Si O Si O O Si O O Si Si Si O O Si O O O O O Si Si O Si Si O Si Si Si O O O O O O O O O O O Hf Hf O Hf Hf O O O O O O O O O O O O O Hf O Hf O Hf O O O Hf O O O O Hf O O O O O Hf O Hf O Hf Hf Hf Hf Hf Hf Hf Hf O O O Hf Hf O O Hf O O O Hf O Hf O O O O Yb O O Yb O O O O O O Ta Yb Yb Ta O Yb O Yb", "tags": "1011110101001111001100110100100110001000100101010101011100000001010010011121111122212121112221212222221212111222111122121121111121221222222211121111111111111111111111", "positions_angstrom": [[1.373, 2.116, 9.549], [8.316, 8.392, 5.297], [5.138, 3.521, 11.566], [9.076, 10.206, 11.645], [1.309, 3.028, 10.902], [8.541, 4.375, 11.996], [6.318, 6.711, 5.118], [4.185, 2.242, 11.466], [1.421, 1.264, 5.372], [6.517, 10.491, 10.218], [6.534, 1.057, 5.797], [5.37, 5.598, 5.81], [3.868, 9.796, 9.912], [4.379, 5.008, 9.353], [7.59, 0.443, 11.372], [2.637, 2.561, 11.75], [9.181, 1.003, 5.438], [1.27, 0.757, 8.669], [6.91, 0.282, 12.819], [5.386, 0.632, 15.093], [0.269, 9.429, 5.573], [5.67, 9.144, 5.605], [8.135, 6.885, 12.49], [3.328, 7.408, 9.042], [2.613, 5.385, 7.413], [6.502, 5.546, 10.843], [7.86, 4.992, 7.974], [8.038, 2.604, 7.155], [4.981, 4.991, 10.864], [3.978, 0.631, 5.573], [2.709, 4.539, 6.029], [9.005, 6.067, 10.029], [3.806, 8.26, 10.36], [3.137, 3.019, 6.326], [5.168, 0.045, 7.87], [8.206, 8.943, 8.197], [0.678, 10.084, 9.684], [0.126, 0.5, 5.956], [1.202, 4.577, 5.437], [2.591, 0.856, 7.742], [1.263, 4.621, 10.818], [9.595, 8.329, 7.618], [6.825, 8.054, 5.88], [5.2, 7.862, 11.059], [2.78, 1.459, 6.241], [4.533, 1.668, 10.001], [8.992, 4.563, 5.635], [8.019, 5.794, 11.327], [10.44, 6.802, 5.644], [4.479, 1.257, 12.778], [10.389, 5.257, 6.117], [9.988, 9.32, 10.506], [3.793, 6.082, 8.254], [10.551, 8.147, 11.408], [9.338, 3.542, 9.604], [5.482, 0.171, 13.549], [3.939, 5.173, 5.141], [8.042, 10.459, 7.632], [7.034, 8.044, 7.508], [0.086, 0.824, 7.568], [4.993, 6.322, 7.21], [9.786, 8.22, 6.003], [7.77, 4.099, 6.625], [8.594, 8.915, 9.735], [9.235, 4.966, 8.844], [5.08, 0.247, 9.462], [6.305, 4.276, 5.966], [5.329, 0.082, 6.247], [9.074, 3.099, 11.143], [7.97, 1.132, 6.52], [10.423, 5.112, 7.752], [2.782, 8.101, 11.605], [0.18, 6.67, 13.53], [10.08, 3.789, 19.88], [5.949, 7.37, 23.407], [9.55, 7.266, 15.696], [2.522, 9.39, 18.509], [5.093, 9.321, 17.905], [2.75, 6.728, 13.992], [2.138, 6.552, 16.691], [8.711, 2.118, 21.645], [1.991, 9.115, 23.034], [4.578, 0.366, 21.934], [4.716, 3.93, 19.839], [9.825, 3.868, 21.934], [6.028, 5.684, 19.335], [5.99, 5.613, 21.451], [7.18, 4.149, 19.26], [1.753, 4.103, 18.608], [7.932, 1.982, 17.917], [8.391, 7.364, 23.46], [3.139, 0.366, 23.458], [3.462, 5.617, 21.646], [7.568, 9.325, 17.578], [0.698, 7.368, 23.406], [2.691, 1.851, 19.024], [5.949, 3.866, 23.409], [0.741, 9.114, 21.448], [3.139, 3.866, 23.461], [1.991, 5.616, 23.033], [8.39, 0.365, 23.458], [7.243, 9.115, 23.035], [1.879, 7.092, 19.249], [1.991, 2.114, 23.034], [7.226, 7.425, 19.313], [0.739, 5.617, 21.447], [4.892, 10.722, 19.889], [3.5, 7.572, 18.081], [4.738, 7.466, 19.773], [3.462, 2.117, 21.645], [8.713, 9.115, 21.644], [8.711, 5.617, 21.644], [8.955, 0.36, 17.845], [0.95, 9.244, 14.854], [9.696, 5.719, 17.843], [9.934, 7.399, 19.834], [8.39, 3.868, 23.461], [5.989, 2.108, 21.452], [4.44, 7.351, 12.891], [0.739, 2.107, 21.45], [3.638, 3.645, 18.148], [5.053, 2.09, 17.906], [7.242, 2.114, 23.036], [8.757, 7.413, 17.606], [1.045, 7.29, 15.215], [0.476, 5.559, 19.26], [0.764, 2.263, 19.302], [6.549, 2.267, 19.279], [4.576, 3.867, 21.938], [0.783, 8.872, 19.388], [3.139, 7.366, 23.459], [5.99, 9.114, 21.451], [10.253, 0.369, 19.72], [9.828, 0.367, 21.932], [7.242, 5.616, 23.036], [3.462, 9.116, 21.644], [0.699, 3.868, 23.403], [4.577, 7.368, 21.935], [5.949, 0.367, 23.407], [0.698, 0.366, 23.406], [0.37, 1.411, 17.506], [3.796, 0.439, 18.166], [1.345, 1.693, 14.53], [9.828, 7.367, 21.932], [7.057, 6.793, 16.672], [3.597, 3.644, 16.069], [4.296, 7.772, 16.227], [3.879, 5.687, 11.819], [6.068, 8.881, 15.912], [7.925, 1.976, 11.105], [7.551, 8.43, 14.464], [3.959, 5.783, 15.597], [10.206, 9.002, 17.734], [5.549, 6.207, 14.16], [7.45, 10.73, 19.656], [9.385, 0.345, 15.798], [2.774, 0.586, 16.387], [4.493, 5.571, 17.879], [6.355, 9.21, 19.384], [1.48, 6.433, 11.907], [3.473, 1.895, 14.913], [0.769, 0.477, 15.757], [4.913, 9.176, 13.603], [7.651, 6.372, 14.678], [10.468, 2.518, 11.72], [9.376, 8.482, 13.356]]}, "run_times": ["melt and quench of 2 cells with the learned potential PET-MAD, 64 runs (166 atoms): 2,061 to 5,567 s each on 4 vCPUs (AMD EPYC, Intel Xeon).", "r²SCAN relaxation in VASP, 128 runs (166 atoms): 935 to 7,889 s each on 16 vCPUs (AMD EPYC, Intel Xeon).", "HSE06 single point in VASP, 4 runs (166 atoms): 1,552 to 1,945 s each on 16 vCPUs (AMD EPYC)."]}